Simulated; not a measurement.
{"material": "amorphous Zr₆₈P₁₈Cu₁₄", "family": "amorphous metals", "design": {"base": "Zr", "second": "Cu", "second_percent": 14, "third": "P", "third_percent": 18, "fourth": null, "fourth_percent": 0}, "nominal_atomic_percent": {"Cu": 14.0, "P": 18.0, "Zr": 68.0}, "method": "One cell of this glass, which learned potentials quenched from the melt and DFT then relaxed. One cell's values scatter about the glass's. So fast a quench leaves more disorder than a real glass has, and the composition may really crystallise or unmix. VASP then calculated the cells in r²SCAN at one k-point, without spin. A cell counts as relaxed if no force is over 0.15 eV/Å. For the moduli, our DFT code relaxed the atoms of this cell further, to a tolerance of 0.01 eV/Å, in r²SCAN at one k-point, at VASP's volume and with spin treated as in VASP. No atom moved by more than 0.07 Å. Our DFT code then relaxed the atoms again under each of six strains, at ±1%. A cell gives no moduli if an atom then moves by over 0.15 Å. One k-point is coarse for a metal, so a finer mesh could move the moduli either way. The moduli are Voigt's averages, an upper bound. Neighbours are counted within the mean of their solid-angle shells (but within 0.4 Å of the sum of their covalent radii for a pair of B or P with B, Si, P or Ge), and their means are over the atoms. The mean bond length averages each kind of bond's median. The formation energy is from the elements' crystals and molecules, whose runs had their own cutoff and k-meshes, with no correction.", "check_against_measurements": {"summary": "Against measurements on amorphous metals, this method's mean error, and its root-mean-square error in a change, were: density 3% high and 9% (31 cases); Young's modulus 9% low and 17% (58 cases, and 2 with no value). Over amorphous materials of all sorts, they were 1% high and 2% for 50 bond lengths, and 1% high and 13% for 53 coordination numbers. No formation energy or thermal conductivity was compared. Magnetisations were compared almost only for alloys rich in Fe, Co and Ni. The spins start parallel, so a dilute alloy can keep a moment here and really be no ferromagnet, as Co₄₅Y₅₅ did, with 0.12 T. Moduli for which DFT relaxed the atoms under strain, as here, weren't compared with measurements. In those that were, a learned potential proposed how the atoms shift, which relaxes them less fully, and so gives stiffer values. So this record's method is probably further below measured moduli, on average, than that comparison shows.", "properties": {"density": {"bar": "missed, with an error in a change of 9%, against a bar of 5.5% and 80% for predicting no change", "least_change_taken_as_resolved": "10%"}, "Young's modulus": {"bar": "unchecked", "least_change_taken_as_resolved": "22%"}}}, "atoms_in_the_cell": {"Cu": 14, "P": 18, "Zr": 68}, "density_g_per_cm3": 6.491, "youngs_modulus_gpa": 83.937, "mean_coordination": 11.84, "mean_bond_length_angstrom": 3.019, "formation_energy_ev_per_atom": -0.523, "bulk_modulus_gpa": 112.072, "shear_modulus_gpa": 30.519, "failures": [], "structure_from_the_learned_potential": {"cubic_cell_side_angstrom": 12.517, "positions_angstrom": {"Cu": [[2.334, 9.682, 9.119], [7.363, 4.898, 12.42], [3.045, 7.452, 1.633], [9.575, 1.617, 11.679], [12.321, 7.796, 5.383], [0.698, 9.429, 7.011], [2.932, 12.503, 0.889], [11.729, 5.064, 1.372], [10.618, 9.611, 4.596], [4.99, 9.14, 1.796], [12.235, 6.567, 11.991], [4.947, 6.83, 3.059], [11.482, 0.464, 10.504], [11.457, 11.194, 6.346]], "P": [[12.308, 9.203, 12.405], [8.707, 8.298, 5.124], [3.693, 1.665, 6.174], [0.767, 3.382, 2.141], [7.742, 12.216, 4.001], [2.362, 5.217, 5.642], [0.521, 0.298, 4.881], [9.319, 8.354, 10.003], [3.782, 10.385, 3.859], [2.493, 3.376, 10.927], [11.906, 6.835, 7.729], [9.919, 3.669, 7.231], [2.491, 11.949, 9.737], [11.187, 0.197, 0.337], [7.103, 12.375, 7.828], [5.204, 1.951, 2.764], [6.145, 12.166, 12.405], [5.834, 9.411, 7.019]], "Zr": [[7.485, 4.159, 6.315], [10.418, 3.353, 4.663], [1.439, 2.758, 4.814], [5.64, 2.028, 7.954], [3.087, 0.408, 3.858], [10.824, 2.808, 9.524], [10.247, 10.668, 11.133], [6.915, 2.183, 0.477], [2.199, 10.09, 1.666], [11.678, 1.397, 6.863], [10.348, 9.015, 7.496], [9.715, 12.242, 8.466], [7.692, 2.264, 3.516], [5.681, 5.209, 8.5], [8.914, 4.765, 2.251], [8.184, 10.65, 6.126], [2.569, 7.797, 4.337], [11.173, 10.433, 1.825], [7.932, 3.453, 9.555], [12.12, 8.336, 9.877], [5.948, 8.907, 4.456], [10.389, 0.017, 4.134], [7.571, 7.437, 7.414], [10.042, 6.132, 5.943], [1.129, 1.689, 9.321], [8.502, 1.434, 6.367], [5.681, 4.501, 1.926], [7.294, 7.21, 1.489], [4.697, 6.722, 6.206], [5.469, 12.067, 5.591], [12.513, 4.411, 6.994], [7.552, 10.049, 9.115], [0.445, 5.016, 9.962], [1.965, 7.077, 7.637], [0.207, 2.488, 12.125], [2.831, 5.061, 3.041], [3.261, 5.942, 10.107], [2.967, 3.759, 7.878], [8.625, 12.349, 1.216], [0.735, 10.303, 4.38], [3.229, 2.564, 1.176], [8.313, 9.85, 2.881], [7.303, 9.702, 12.213], [2.114, 12.41, 7.023], [0.387, 7.705, 2.077], [9.988, 4.531, 11.856], [3.325, 9.701, 6.417], [0.028, 11.17, 8.831], [7.279, 6.151, 4.308], [7.293, 6.736, 10.651], [1.95, 5.248, 0.284], [7.426, 0.378, 10.382], [5.14, 3.909, 11.137], [4.849, 7.159, 12.361], [4.156, 10.562, 11.601], [4.874, 8.364, 9.272], [10.218, 7.307, 3.136], [9.911, 5.836, 9.085], [5.583, 11.84, 2.312], [10.511, 2.456, 1.728], [2.107, 8.252, 11.548], [9.945, 7.758, 0.032], [0.525, 0.62, 2.248], [4.783, 11.42, 8.614], [4.118, 1.094, 10.982], [0.043, 5.389, 3.958], [0.924, 11.56, 11.799], [4.703, 3.59, 4.869]]}}, "structure_relaxed_by_dft": {"cubic_cell_side_angstrom": 12.508, "positions_angstrom": {"Cu": [[2.319, 9.73, 9.121], [7.547, 4.708, 12.266], [3.003, 7.404, 1.682], [9.409, 1.488, 11.407], [12.302, 7.848, 5.408], [0.754, 9.449, 7.017], [2.703, 0.038, 0.934], [11.581, 5.058, 1.569], [10.633, 9.564, 4.571], [5.07, 9.138, 1.855], [12.235, 6.63, 12.16], [4.917, 6.832, 3.122], [11.516, 0.458, 10.556], [11.459, 11.176, 6.34]], "P": [[12.289, 9.105, 12.397], [8.684, 8.316, 5.133], [3.765, 1.609, 6.141], [0.635, 3.398, 2.24], [7.758, 12.225, 3.958], [2.412, 5.186, 5.753], [0.515, 0.335, 4.852], [9.246, 8.301, 9.949], [3.751, 10.393, 3.895], [2.493, 3.357, 10.935], [11.932, 6.822, 7.726], [10.017, 3.669, 7.111], [2.451, 11.951, 9.712], [11.149, 0.102, 0.281], [7.09, 12.373, 7.74], [5.213, 2.053, 2.734], [6.104, 12.155, 12.467], [5.896, 9.503, 7.04]], "Zr": [[7.572, 4.149, 6.226], [10.629, 3.356, 4.467], [1.483, 2.778, 4.826], [5.72, 2.117, 7.857], [3.05, 0.408, 3.827], [10.907, 2.857, 9.527], [10.201, 10.601, 11.073], [6.87, 2.164, 0.453], [2.274, 10.054, 1.664], [11.652, 1.396, 6.833], [10.348, 9.008, 7.552], [9.662, 12.355, 8.545], [7.67, 2.262, 3.498], [5.79, 5.158, 8.445], [8.797, 4.777, 2.208], [8.358, 10.727, 6.108], [2.61, 7.843, 4.434], [11.171, 10.391, 1.815], [8.036, 3.35, 9.455], [12.09, 8.315, 9.857], [5.941, 8.954, 4.48], [10.385, 0.005, 4.091], [7.63, 7.481, 7.466], [10.054, 6.128, 5.897], [1.114, 1.681, 9.324], [8.594, 1.495, 6.316], [5.592, 4.569, 1.71], [7.233, 7.174, 1.487], [4.714, 6.718, 6.243], [5.514, 12.069, 5.537], [0.062, 4.41, 7.066], [7.549, 10.102, 9.13], [0.497, 5.047, 10.032], [2.033, 7.086, 7.767], [0.249, 2.45, 12.147], [2.853, 5.063, 3.115], [3.458, 5.806, 10.137], [2.969, 3.663, 7.921], [8.587, 12.281, 1.191], [0.78, 10.331, 4.356], [3.149, 2.587, 1.287], [8.278, 9.841, 2.905], [7.247, 9.635, 12.31], [2.027, 12.437, 7.005], [0.39, 7.791, 2.216], [10.227, 4.669, 11.755], [3.358, 9.761, 6.449], [12.492, 11.171, 8.856], [7.224, 6.175, 4.33], [7.213, 6.707, 10.692], [1.83, 5.179, 0.357], [7.118, 0.368, 10.31], [5.219, 3.648, 10.905], [4.78, 7.261, 12.355], [4.192, 10.524, 11.569], [4.878, 8.391, 9.312], [10.175, 7.226, 3.114], [9.876, 5.814, 8.982], [5.551, 11.879, 2.368], [10.175, 2.392, 1.403], [2.096, 8.096, 11.422], [9.874, 7.761, 0.005], [0.355, 0.688, 2.277], [4.745, 11.531, 8.587], [3.946, 0.991, 11.189], [0.185, 5.468, 4.056], [0.905, 11.415, 11.768], [4.757, 3.642, 4.865]]}}, "run_times": ["tight r²SCAN relaxation in our DFT code, 6 runs (100 atoms): 27 to 78 s each on 16 vCPUs (AMD EPYC).", "r²SCAN relaxations in our DFT code at a strain of each sign, 20 runs (100 atoms): 65 to 251 s each on 16 vCPUs (AMD EPYC, Intel Xeon)."]}